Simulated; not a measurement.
{"formula": "CaW2O6", "space_group": "C2/m", "property": "magnetic ground state among collinear orders", "method": {"name": "r²SCAN+U (U = 3 eV on W)", "program": "dft", "known_error": "On oxides and halides with a U in our tests, it told rightly whether a magnet has a net moment or is an antiferromagnet in 158 of 184, missed measured ordered moments by 0.3 μB on average, and gave an order to 10 of 11 that really have none. Its competing phases and elements may have used one too. Put on one zero, their energies agreed within 0.13 meV per atom in nine of ten, but about one magnetic run in fifty ended in another state."}, "notes": ["The moments are spins alone, and a site's is that within a sphere whose radius is about 0.4 of its atom's shortest bond. That holds only a third to three quarters of a 4d or 5d ion's spin.", "A label such as O1 counts that element's sites, in the structure's order.", "The values with spin–orbit coupling rest on a further run, with no atom moved and the spins started along c. All the others leave it out.", "The gap in r²SCAN+U may be too narrow, but a U on Mo or W can also open a gap in a crystal that is really a metal.", "The magnetic orders were compared without spin–orbit coupling, which is strong on W, and can change which is lowest.", "A U can give moments to a compound with one d electron that really has none, as it does the metal SrVO₃, and VO₂, whose ions really pair.", "With a U, an order of the d orbitals can distort a crystal far more than it really does."], "caution": "Some of these results are doubtful; see the notes after them.", "structure": {"cell": {"a": 5.1, "b": 9.525, "c": 4.907, "beta": 91.25}, "sites": [["Ca", "2a", 0, 0, 0], ["W", "4h", 0, 0.3407, 0.5], ["O", "4i", 0.3701, 0, 0.7177], ["O", "8j", 0.1894, 0.182, 0.2867]], "relaxed_in": "r²SCAN+U (U = 3 eV on W)", "starting_structure": "a calculated one from the Alexandria database"}, "values": {"magnetic_order": "ferromagnetic", "kind_of_order_is_decided_in_this_method": false, "net_moment_μB_per_formula_unit": 2.0, "magnetisation_T": 0.2, "site_moments_μB": {"W": 0.46, "O1": 0.05}, "with_spin_orbit": {"sizes_of_spin_moments_μB": {"W": 0.44}, "net_spin_moment_μB_per_formula_unit": 1.95}, "without_it_on_the_same_k_points": {"sizes_of_spin_moments_μB": {"W": 0.46}, "net_spin_moment_μB_per_formula_unit": 2.0}, "list_of_orders_from_another_structure_or_filling": [{"order": "spins opposed in all of the W–W pairs at 3.04 Å and all at 4.94 Å", "energy_meV_per_magnetic_atom": -13.9}, {"order": "spins opposed in all of the W–W pairs at 3.04 Å and none at 4.94 Å", "energy_meV_per_magnetic_atom": -13.2}, {"order": "spins opposed in 2/3 of the W–W pairs at 3.04 Å and all at 4.94 Å", "energy_meV_per_magnetic_atom": -12.4}, {"order": "spins opposed in 2/3 of the W–W pairs at 3.04 Å and none at 4.94 Å", "energy_meV_per_magnetic_atom": -11.9}, {"order": "parallel spins", "energy_meV_per_magnetic_atom": 0}]}, "ground_state": {"method": "r²SCAN+U", "program": "dft", "energy_above_hull_meV_per_atom": 84}, "notes_on_the_results": {"notes": ["By their coarse meshes of k-points, the list's energies can be several meV off.", "The runs in the list of orders had another structure, spin state or filling of the orbitals than the ground state, so their energies don't measure the coupling of its spins.", "The crystal's relaxation began in space group P-31m with 9 atoms in the primitive cell, and didn't keep that symmetry.", "One compound that might be among its lowest competing phases, W₈O₂₁ (from the Materials Project, space group Pbam, with 116 atoms in its primitive cell), went uncalculated, so the energy above the hull may be too low.", "The magnetic order is undecided, since an order that lay near or below parallel spins in rougher runs has no final run on this structure. The values are for the lowest that has one.", "This is the lowest state found from nine collinear starts. The list's distances and energies, per W, are from rougher runs with fewer k-points, on the structure to which parallel spins first relaxed. With the two compared states relaxed and with the full k-points, the best other state lies 15.3 meV per W higher. The list leaves out further states, from −7.5 up.", "Parallel spins gain 194 meV per W by a distortion that changes the crystal's symmetry, to which an opposed order led.", "Another order, which lay 13.9 meV per W below parallel spins in the rougher runs, has no final run on this state's structure. So their lead may be smaller.", "The electrons with a U may settle in several states, and this is the lowest that a search found in this cell. The orbitals with a U have less symmetry than the starting structure, and the atoms were free to follow.", "A U works against bonds between atoms of Mo or W, and favours moments in their place: in our tests with r²SCAN, it removed the pairs of MoO₂'s measured structure, and took the real La₂Mo₂O₇ from 9 to 67 meV per atom above the hull. Here such atoms have moments and lie near enough to bond, so those moments, the structure and any gap may be false, and the crystal may seem more stable than it is."]}}